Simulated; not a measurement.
{"formula": "MnFeAl2", "space_group": "I4/mmm", "property": "magnetic moments under pressure", "method": {"name": "r²SCAN, from cells of slightly less and more volume with the shape and atoms relaxed, at 0 K", "program": "dft", "known_error": "In our tests of r²SCAN on three strongly magnetic metals, the net moment's fall with pressure was within 12% of the measured one in two of them, but three times too small in YFe₂, and in 29 crystals whose d ln m/d ln V was 1 or more, another meta-GGA found no magnetic order in half, and typically differed by a factor of two in the rest."}, "notes": ["The remaining notes are on the crystal's structure and ground state.", "r²SCAN can give a metal moments that are too large, or that the real one lacks, and can choose the wrong order."], "values": {"log_moment_slope_with_log_volume": 0.91, "hydrostatic_bulk_modulus_GPa": 119}, "structure": {"cell": {"a": 3.808, "c": 7.377}, "sites": [["Mn", "2a", 0, 0, 0], ["Fe", "2b", 0, 0, 0.5], ["Al", "4d", 0, 0.5, 0.25]], "relaxed_in": "r²SCAN", "starting_structure": "a calculated one from the Alexandria database"}, "ground_state": {"method": "r²SCAN", "program": "dft", "energy_above_hull_meV_per_atom": 0, "magnetic_order": "antiferromagnetic"}, "notes_on_the_results": {"notes": ["With 2% less and more volume (steps of 0.02 in ln V), and the shape and atoms relaxed, in the same magnetic order, the pressure changes by +2.47 and −2.28 GPa, which is a bulk modulus of 119 GPa. Each 1% of volume changes a by 0.29% and c by 0.41%.", "The integral of the spin density's size, which is 1.56 μB per atom, changes by −1.85% when squeezed and by +1.78% when stretched, so d ln m/d ln V is 0.91."]}, "run_times": {"this_property": ["r²SCAN relaxation in a fixed cell, 7 runs (8 atoms, 810 k-points, spin-polarised, 1 step): 7 to 17 s each on 16 vCPUs, summing to 62 s."]}}